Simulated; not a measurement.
{"material": "amorphous SiO₂/largely crystalline HfO₂ with an oxide layer of 75% V and 25% Ge", "family": "dipole layers between amorphous silica and largely crystalline hafnia", "design": {"dopant": "Ge", "codopant": "V", "share": 75}, "added_cations_1e14_per_cm2": {"Ge": 1.81, "V": 5.44}, "method": "Learned potentials made this structure. NEP89 quenched the two films, and PET-MAD relaxed them, and then, with every mass set to 25 u, melted the middle of the stack at 5000 K, held it at 3200 K for 4.5 ps, cooled it to 1400 K in 9 ps and then to 100 K, and relaxed it. r²SCAN at 500 eV (PAW, Γ point, dipole correction) then relaxed it for up to 12 steps, towards 0.12 eV/Å. Atoms tagged 0 stayed where the potentials put them, and those tagged 2 moved as one body. The undoped stacks' and crystalline oxides' values were calculated beforehand in the DFT code, with the same PAW files. A threshold shift is the vacuum step of a blank, which is the same stack with a layer of HfO₂, less this stack's.", "check_against_measurements": "This method missed its check: for six elements, differences between mean shifts were 0.32 V off, where 0.25 was allowed and predicting no change gives 0.44. That supports a large change's direction, and not its size. The other quantities are unchecked. No measured shift was compared for Ge. No measured shift was compared for V.", "limits": "There is no silicon channel, gate metal or fixed charge, and the layer was put at the interface by hand. The potentials have no explicit long-range electrostatics. PET-MAD's energies favour large dipoles more than r²SCAN's do, so it probably exaggerates differences between layers. The slab's free faces can set its gap. The melt's height is fixed by an assumed volume for each oxide, which the added thickness mostly repeats.", "note": "This is one small glass. Its step scatters from glass to glass by 0.6 to 1.2 V, depending on the layer, so only the mean of many is a prediction. A state's shares are as the DFT code divides it among the atoms, and another division would give other shares.", "zero_of_the_shifts": "The blank only adds HfO₂ to HfO₂, which should shift nothing, yet its vacuum step lies 0.26 ± 0.05 V from that of the stack with no layer, for an unknown cause. So the zero of these shifts is unsure by about that much, and those from the blank were mostly more negative than the measured ones.", "threshold_shift_of_all_cells_V": {"mean": -0.283, "standard_error": 0.065, "cells": 126, "mean_from_the_stack_with_no_layer": -0.012}, "r2SCAN": {"vacuum_step_hafnia_less_silica_eV": -0.223, "slab_gap_eV": 1.314, "highest_filled_state_shares": {"Si": 0.0, "O": 0.96, "Hf": 0.04, "V": 0.0, "Ge": 0.0}, "lowest_empty_state_shares": {"Si": 0.02, "O": 0.28, "Hf": 0.01, "V": 0.7, "Ge": 0.0}, "threshold_shift_V": -1.752, "largest_force_left_eV_per_angstrom": 0.1, "dopants": {"Ge": {"effective_coordination_number": 4.3, "oxygen_bond_angstrom": 1.796, "share_of_its_oxygens_on_Si": 0.11, "share_of_its_oxygens_on_Hf": 0.78}, "V": {"effective_coordination_number": 3.67, "oxygen_bond_angstrom": 1.709, "share_of_its_oxygens_on_Si": 0.22, "share_of_its_oxygens_on_Hf": 0.65}}, "Si_O_Si_bridges": 43, "oxygens_on_one_Si": 10, "O_O_bonds": 0}, "structure_from_the_learned_potentials": {"cell_angstrom": [10.5, 10.5, 30.0], "elements": "Si Si O O O Si O Si Si O O Si O O Si O O O O O O Si O O Si Si Si Si O O O Si O O O O Si O Si O O O O O Si O O O Si O O Si O Si O O Si O O O Si O Si O O O O O Si O Si O O O O Hf O Hf O Hf O O Hf O Hf Hf O O Hf O O O Hf O Hf O Hf O O O Hf O Hf O Hf Hf O Hf O O O O O O O O O O O O Hf O O O O Hf Hf O O Hf O O O Hf Hf Hf O Hf O O Hf O O O O V O O O V O V O O O V O V O O O O O Ge O O O O O Ge V", "tags": "011011000100011110110110101111011001110111111100100100111010000011000100212111112222122221121212211111221112212111212121221212121222212221112211111111111111111111111111111", "positions_angstrom": [[5.265, 9.789, 6.415], [7.651, 5.721, 9.479], [6.014, 8.129, 14.604], [4.364, 3.748, 6.82], [8.842, 5.396, 10.598], [2.952, 4.976, 11.208], [2.082, 4.79, 7.471], [4.171, 7.804, 8.429], [0.012, 1.104, 7.142], [3.038, 9.248, 12.091], [4.382, 6.175, 8.148], [0.307, 8.926, 6.151], [2.952, 1.602, 7.625], [9.571, 1.389, 13.281], [9.439, 8.368, 11.585], [0.138, 3.532, 14.247], [7.148, 5.33, 15.537], [5.263, 8.869, 7.793], [10.048, 3.419, 11.633], [9.94, 9.877, 11.789], [6.665, 4.502, 8.941], [3.84, 7.961, 11.514], [1.77, 2.917, 9.373], [0.81, 10.486, 6.254], [0.114, 0.212, 12.98], [8.231, 9.89, 6.388], [9.982, 7.064, 14.188], [6.633, 7.21, 11.835], [3.29, 3.832, 12.316], [1.517, 0.825, 12.466], [0.596, 0.721, 8.64], [5.029, 1.992, 15.329], [8.835, 7.785, 15.071], [3.448, 6.298, 5.779], [4.139, 8.991, 5.489], [7.94, 8.079, 12.114], [2.862, 0.328, 11.723], [5.697, 3.203, 11.306], [2.056, 1.378, 8.958], [3.318, 6.46, 11.796], [9.465, 8.121, 9.984], [6.112, 7.424, 20.398], [6.623, 6.69, 10.303], [5.145, 2.895, 13.958], [10.313, 4.623, 10.567], [4.081, 1.273, 12.191], [1.498, 8.148, 5.36], [10.365, 4.466, 8.947], [9.61, 2.975, 13.124], [6.758, 9.815, 5.729], [2.825, 8.132, 7.57], [5.426, 3.69, 9.756], [8.307, 6.558, 8.24], [2.994, 7.885, 5.962], [3.901, 8.159, 9.933], [2.752, 0.511, 10.112], [4.562, 2.805, 12.445], [8.932, 0.849, 6.779], [10.371, 7.552, 12.668], [9.318, 9.075, 5.461], [3.603, 5.219, 7.04], [0.397, 2.699, 7.032], [4.455, 2.186, 7.427], [5.073, 0.924, 6.59], [3.995, 4.523, 9.982], [1.336, 5.148, 10.922], [5.297, 2.321, 8.826], [10.45, 8.149, 7.569], [1.056, 3.74, 8.14], [5.338, 8.112, 12.082], [9.045, 8.014, 8.398], [8.076, 9.159, 7.82], [2.239, 5.894, 24.581], [5.596, 2.121, 20.328], [9.235, 5.894, 24.577], [7.628, 4.026, 17.305], [2.995, 0.558, 18.698], [2.444, 9.037, 18.887], [1.426, 3.912, 16.771], [7.592, 1.218, 20.505], [9.228, 3.084, 24.637], [2.234, 0.643, 24.587], [0.486, 1.935, 24.215], [0.49, 0.682, 22.631], [0.392, 3.64, 20.386], [9.241, 9.773, 23.117], [9.24, 0.645, 24.588], [0.485, 3.408, 22.828], [3.987, 7.184, 24.213], [1.037, 1.442, 16.184], [7.625, 10.416, 18.921], [5.736, 8.333, 24.64], [7.734, 5.934, 20.505], [5.732, 0.643, 24.573], [7.865, 0.957, 17.132], [7.494, 0.676, 22.631], [2.238, 4.521, 23.11], [8.937, 7.474, 20.449], [7.025, 9.829, 16.126], [2.121, 4.717, 21.012], [7.185, 7.712, 16.211], [5.967, 10.046, 20.836], [9.232, 4.519, 23.111], [7.473, 5.93, 22.631], [2.424, 2.296, 17.669], [0.67, 6.106, 17.054], [7.906, 5.362, 18.625], [5.73, 4.523, 23.114], [2.239, 3.086, 24.638], [7.33, 8.167, 18.207], [2.237, 8.336, 24.639], [0.672, 2.236, 18.911], [1.895, 2.137, 21.078], [9.239, 4.652, 21.0], [7.491, 8.654, 22.828], [9.174, 10.112, 20.908], [5.732, 5.891, 24.592], [7.674, 2.424, 18.594], [3.975, 0.674, 22.626], [0.85, 5.218, 19.034], [5.737, 9.765, 23.11], [5.729, 3.084, 24.638], [2.557, 6.844, 17.871], [3.988, 8.65, 22.82], [0.72, 6.666, 15.107], [3.982, 1.934, 24.207], [9.192, 8.767, 19.083], [3.984, 3.398, 22.812], [3.798, 2.324, 16.279], [7.486, 7.183, 24.215], [0.49, 8.654, 22.818], [0.491, 5.931, 22.626], [7.479, 3.404, 22.818], [0.457, 0.674, 20.516], [0.49, 7.187, 24.209], [2.238, 9.772, 23.112], [3.991, 5.927, 22.629], [3.606, 1.276, 20.588], [6.007, 4.65, 20.866], [2.38, 10.06, 20.891], [7.482, 1.937, 24.209], [9.242, 8.334, 24.64], [3.998, 5.495, 19.352], [9.122, 5.691, 13.701], [10.099, 7.509, 17.788], [6.068, 8.81, 19.53], [0.533, 9.683, 19.15], [3.544, 3.003, 19.244], [2.182, 7.495, 20.333], [2.335, 5.932, 19.795], [6.563, 5.865, 12.792], [6.141, 9.856, 14.54], [4.78, 0.423, 14.873], [8.035, 3.417, 13.468], [0.375, 9.891, 14.379], [7.597, 5.032, 13.906], [9.437, 2.101, 20.756], [0.57, 10.296, 16.1], [8.985, 2.43, 16.312], [9.571, 4.798, 16.632], [7.06, 10.444, 13.396], [5.415, 6.932, 16.952], [9.569, 10.248, 16.944], [10.465, 3.335, 15.986], [3.7, 5.11, 16.162], [1.765, 9.399, 16.848], [6.436, 2.113, 16.157], [5.581, 4.306, 17.928], [4.537, 8.867, 18.829], [5.128, 3.81, 19.599], [4.261, 5.841, 17.443]]}, "structure_after_r2SCAN": {"cell_angstrom": [10.5, 10.5, 30.0], "elements": "Si Si O O O Si O Si Si O O Si O O Si O O O O O O Si O O Si Si Si Si O O O Si O O O O Si O Si O O O O O Si O O O Si O O Si O Si O O Si O O O Si O Si O O O O O Si O Si O O O O Hf O Hf O Hf O O Hf O Hf Hf O O Hf O O O Hf O Hf O Hf O O O Hf O Hf O Hf Hf O Hf O O O O O O O O O O O O Hf O O O O Hf Hf O O Hf O O O Hf Hf Hf O Hf O O Hf O O O O V O O O V O V O O O V O V O O O O O Ge O O O O O Ge V", "tags": "011011000100011110110110101111011001110111111100100100111010000011000100212111112222122221121212211111221112212111212121221212121222212221112211111111111111111111111111111", "positions_angstrom": [[5.265, 9.789, 6.415], [7.654, 5.721, 9.48], [6.28, 8.332, 14.495], [4.364, 3.748, 6.82], [8.853, 5.403, 10.591], [2.971, 4.987, 11.216], [2.082, 4.79, 7.471], [4.171, 7.804, 8.429], [0.012, 1.104, 7.142], [3.073, 9.285, 12.078], [4.382, 6.175, 8.148], [0.307, 8.926, 6.151], [2.952, 1.602, 7.625], [9.693, 1.454, 13.368], [9.476, 8.453, 11.548], [0.304, 3.685, 14.092], [7.351, 5.477, 15.454], [5.263, 8.869, 7.793], [10.057, 3.381, 11.563], [9.936, 9.97, 11.798], [6.665, 4.502, 8.941], [3.858, 7.98, 11.513], [1.767, 2.916, 9.369], [0.81, 10.486, 6.254], [0.197, 0.276, 12.961], [8.231, 9.89, 6.388], [10.181, 7.138, 14.063], [6.676, 7.262, 11.816], [3.342, 3.848, 12.316], [1.564, 0.899, 12.376], [0.596, 0.721, 8.64], [5.273, 2.147, 15.278], [9.087, 7.899, 14.961], [3.448, 6.298, 5.779], [4.139, 8.991, 5.489], [7.989, 8.127, 12.086], [2.926, 0.365, 11.698], [5.742, 3.224, 11.271], [2.056, 1.378, 8.958], [3.331, 6.478, 11.786], [9.486, 8.18, 9.959], [6.443, 7.778, 20.261], [6.647, 6.724, 10.286], [5.316, 2.995, 13.876], [10.325, 4.628, 10.559], [4.14, 1.303, 12.196], [1.498, 8.148, 5.36], [10.365, 4.466, 8.947], [9.713, 3.024, 13.099], [6.758, 9.815, 5.729], [2.825, 8.132, 7.57], [5.429, 3.697, 9.741], [8.307, 6.558, 8.24], [2.994, 7.885, 5.962], [3.905, 8.168, 9.928], [2.813, 0.532, 10.085], [4.631, 2.839, 12.423], [8.932, 0.849, 6.779], [10.494, 7.632, 12.532], [9.318, 9.075, 5.461], [3.603, 5.219, 7.04], [0.397, 2.699, 7.032], [4.455, 2.186, 7.427], [5.073, 0.924, 6.59], [3.996, 4.526, 9.971], [1.351, 5.139, 10.928], [5.297, 2.321, 8.826], [10.45, 8.149, 7.569], [1.056, 3.74, 8.14], [5.362, 8.132, 12.063], [9.045, 8.014, 8.398], [8.076, 9.159, 7.82], [2.564, 6.26, 24.444], [5.909, 2.452, 20.192], [9.56, 6.26, 24.44], [7.917, 4.297, 17.235], [3.27, 0.868, 18.573], [2.776, 9.354, 18.767], [1.695, 4.144, 16.57], [7.923, 1.536, 20.387], [9.553, 3.45, 24.5], [2.559, 1.009, 24.45], [0.811, 2.301, 24.078], [0.815, 1.048, 22.494], [0.693, 3.952, 20.28], [9.566, 10.139, 22.98], [9.565, 1.011, 24.452], [0.81, 3.774, 22.692], [4.312, 7.55, 24.076], [1.365, 1.579, 16.07], [7.87, 10.688, 18.802], [6.061, 8.699, 24.503], [8.044, 6.271, 20.378], [6.057, 1.009, 24.436], [8.155, 1.198, 17.01], [7.82, 1.042, 22.494], [2.563, 4.887, 22.973], [9.258, 7.799, 20.303], [7.399, 10.071, 15.912], [2.425, 5.054, 20.874], [7.466, 7.972, 16.117], [6.261, 10.392, 20.71], [9.557, 4.885, 22.974], [7.798, 6.296, 22.494], [2.686, 2.586, 17.575], [0.975, 6.371, 16.916], [8.175, 5.689, 18.486], [6.055, 4.889, 22.977], [2.564, 3.452, 24.501], [7.647, 8.464, 18.069], [2.562, 8.702, 24.502], [0.942, 2.53, 18.793], [2.214, 2.46, 20.932], [9.56, 5.006, 20.853], [7.816, 9.02, 22.691], [9.478, 10.454, 20.743], [6.057, 6.257, 24.455], [8.011, 2.688, 18.482], [4.3, 1.04, 22.489], [1.191, 5.461, 18.862], [6.062, 10.131, 22.973], [6.054, 3.45, 24.501], [2.875, 7.075, 17.689], [4.313, 9.016, 22.683], [0.962, 6.758, 14.922], [4.307, 2.3, 24.07], [9.521, 9.07, 18.928], [4.309, 3.764, 22.675], [4.072, 2.561, 16.214], [7.811, 7.549, 24.078], [0.815, 9.02, 22.681], [0.816, 6.297, 22.489], [7.804, 3.77, 22.682], [0.779, 0.99, 20.384], [0.815, 7.553, 24.072], [2.563, 10.138, 22.975], [4.316, 6.293, 22.492], [3.926, 1.605, 20.466], [6.316, 4.99, 20.718], [2.709, 10.384, 20.763], [7.807, 2.303, 24.072], [9.567, 8.7, 24.504], [4.316, 5.793, 19.201], [9.251, 5.795, 13.595], [10.413, 7.772, 17.641], [6.398, 9.17, 19.397], [0.865, 9.961, 19.048], [3.835, 3.32, 19.11], [2.498, 7.794, 20.15], [2.658, 6.221, 19.63], [6.632, 5.915, 12.763], [6.373, 10.05, 14.413], [5.014, 0.568, 14.884], [8.158, 3.492, 13.467], [0.562, 9.959, 14.329], [7.736, 5.126, 13.84], [9.752, 2.431, 20.66], [0.858, 10.47, 16.015], [9.282, 2.65, 16.194], [9.833, 5.063, 16.517], [7.145, 10.641, 13.16], [5.699, 7.196, 16.814], [9.865, 10.475, 16.901], [10.703, 3.62, 15.843], [4.014, 5.327, 16.009], [2.062, 9.566, 16.74], [6.696, 2.296, 16.061], [5.882, 4.567, 17.793], [4.873, 9.216, 18.673], [5.43, 4.117, 19.476], [4.543, 6.096, 17.284]]}, "run_times": ["melt and quench of 2 cells with the learned potential PET-MAD, 64 runs (171 atoms): 2,425 to 5,981 s each on 4 vCPUs (AMD EPYC, Intel Xeon).", "r²SCAN relaxation, 128 runs (171 atoms): 120 to 1,253 s each on 16 vCPUs (AMD EPYC, Intel Xeon).", "HSE06 single point, 4 runs (171 atoms): 640 to 1,909 s each on 16 vCPUs (AMD EPYC, Intel Xeon)."]}